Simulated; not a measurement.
{"formula": "Cs2SeF6", "space_group": "P-3m1", "property": "orbital make-up of the electronic states", "method": {"name": "r²SCAN, with Löwdin's projections of the states", "program": "our DFT code", "known_error": "In our tests on 61 crystals, our DFT code and VASP agreed within 0.05 eV on a centre and 1 point on a share nine times in ten, but another choice of orbitals often changes a share by 10 to 60% of itself, and typically moves a centre by 0.1 eV, or by 0.3 for an early metal's d and 0.7 for a metal's p."}, "notes": ["Our DFT code projects the states on free atoms' orbitals, made orthogonal by Löwdin's method, and our own script averages over energy, so counts and shares are approximate.", "A shell's centre is the mean energy of the middle 80% of its filled states, over all its element's atoms, and its marks are the means around their 10% and 90% points. Its count includes its share of the bonds, so a formally empty shell has one too.", "What a shell has below the lowest energy that is counted, as in the 2s bands of N, O and F, is left out, so its count can be short.", "Energies are from the valence-band top, and states are counted down to −12 eV, or −17 for Cs 5p. A shell may have gaps between its marks, so its centre is a mean and needn't be a level. Weight in a distant band can pull a mark far out, and the centre too.", "The shares of the highest filled and the lowest empty state are means over any states that are degenerate with them. Those within 0.3 eV can differ, since a flatter band nearby can outweigh that state.", "The rest of the states lies in shells that aren't named, such as most elements' outer s, or in no orbital, as between the atoms. Most metals' empty p shells aren't projected on, so their neighbours' counts and shares take in part of that weight.", "The empty d shell of Cs isn't projected on, so the other atoms' shares take in part of that weight.", "These states are calculated without spin–orbit coupling, which would split Cs 5p and Se 4p.", "The remaining notes are on the crystal's structure and ground state.", "The gap of a halide in r²SCAN is typically 25 to 35% too narrow, by our tests."], "values": {"filled_shells": {"Cs 5p": {"electrons_per_atom": 6.0, "centre_eV": -5.95, "lower_mark_eV": -6.5, "upper_mark_eV": -4.7}, "Se 4p": {"electrons_per_atom": 1.7, "centre_eV": -6.16, "lower_mark_eV": -6.6, "upper_mark_eV": -5.6}, "F 2p": {"electrons_per_atom": 5.5, "centre_eV": -3.12, "lower_mark_eV": -5.7, "upper_mark_eV": -2.0}}, "shares_within_0.3_eV_of_the_valence_band_top_percent": {"F 2p": 74, "the rest": 26}, "shares_within_0.3_eV_of_the_conduction_band_bottom_percent": {"Se 4p": 59, "F 2p": 29, "the rest": 12}, "shares_of_the_highest_filled_state_percent": {"F 2p": 75, "the rest": 25}, "shares_of_the_lowest_empty_state_percent": {"Se 4p": 60, "F 2p": 26, "the rest": 13}}, "structure": {"cell": {"a": 6.271, "c": 5.029}, "sites": [["Cs", "2d", "1/3", "2/3", 0.298], ["Se", "1a", 0, 0, 0], ["F", "6i", 0.1497, 0.8503, 0.7854]], "relaxed_in": "r²SCAN", "starting_structure": "a calculated one from the Open Quantum Materials Database"}, "ground_state": {"method": "r²SCAN", "program": "our DFT code", "energy_above_hull_meV_per_atom": 0, "magnetic_order": "none"}, "notes_on_the_results": {"notes": ["The highest energy at which Cs 5p holds most of the states is −5.32 eV, and the next band begins 1.45 eV above that."]}, "run_times": {"this_property": ["Our DFT code, r²SCAN single point with density of states (9 atoms, 5×5×5 k-mesh, 1,100-point k-mesh for the density of states): 8 s on 16 vCPUs (Intel Xeon)."]}}